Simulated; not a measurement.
{"material": "amorphous SiO₂/largely crystalline HfO₂ with an oxide layer of 75% Y and 25% Ge", "family": "dipole layers between amorphous silica and largely crystalline hafnia", "design": {"dopant": "Y", "codopant": "Ge", "share": 25}, "added_cations_1e14_per_cm2": {"Ge": 1.81, "Y": 5.44}, "method": "Learned potentials made this structure. NEP89 quenched the two films, and PET-MAD relaxed them, and then, with every mass set to 25 u, melted the middle of the stack at 5000 K, held it at 3200 K for 4.5 ps, cooled it to 1400 K in 9 ps and then to 100 K, and relaxed it. r²SCAN at 500 eV (PAW, Γ point, dipole correction) then relaxed it for up to 12 steps, towards 0.12 eV/Å. Atoms tagged 0 stayed where the potentials put them, and those tagged 2 moved as one body. The undoped stacks' and crystalline oxides' values were calculated beforehand in the DFT code, with the same PAW files. A threshold shift is the vacuum step of a blank, which is the same stack with a layer of HfO₂, less this stack's.", "check_against_measurements": "This method missed its check: for six elements, differences between mean shifts were 0.32 V off, where 0.25 was allowed and predicting no change gives 0.44. That supports a large change's direction, and not its size. The other quantities are unchecked. No measured shift was compared for Ge. Measured with Y alone, in other stacks: −0.14 V for 0.1 nm of its oxide, and −0.22 V for 0.7 nm (Zheng et al., IEEE Transactions on Electron Devices, 2022).", "limits": "There is no silicon channel, gate metal or fixed charge, and the layer was put at the interface by hand. The potentials have no explicit long-range electrostatics. PET-MAD's energies favour large dipoles more than r²SCAN's do, so it probably exaggerates differences between layers. The slab's free faces can set its gap. The melt's height is fixed by an assumed volume for each oxide, which the added thickness mostly repeats.", "note": "This is one small glass. Its step scatters from glass to glass by 0.6 to 1.2 V, depending on the layer, so only the mean of many is a prediction. A state's shares are as the DFT code divides it among the atoms, and another division would give other shares.", "zero_of_the_shifts": "The blank only adds HfO₂ to HfO₂, which should shift nothing, yet its vacuum step lies 0.26 ± 0.05 V from that of the stack with no layer, for an unknown cause. So the zero of these shifts is unsure by about that much, and those from the blank were mostly more negative than the measured ones.", "threshold_shift_of_all_cells_V": {"mean": -0.322, "standard_error": 0.075, "cells": 128, "mean_from_the_stack_with_no_layer": -0.057}, "r2SCAN": {"vacuum_step_hafnia_less_silica_eV": -0.987, "slab_gap_eV": 4.131, "highest_filled_state_shares": {"O": 0.96, "Si": 0.0, "Hf": 0.04, "Y": 0.0, "Ge": 0.0}, "lowest_empty_state_shares": {"O": 0.52, "Si": 0.01, "Hf": 0.39, "Y": 0.04, "Ge": 0.03}, "threshold_shift_V": -0.28, "largest_force_left_eV_per_angstrom": 0.088, "dopants": {"Ge": {"effective_coordination_number": 4.6, "oxygen_bond_angstrom": 1.815, "share_of_its_oxygens_on_Si": 0.38, "share_of_its_oxygens_on_Hf": 0.38}, "Y": {"effective_coordination_number": 5.63, "oxygen_bond_angstrom": 2.279, "share_of_its_oxygens_on_Si": 0.25, "share_of_its_oxygens_on_Hf": 0.71}}, "Si_O_Si_bridges": 43, "oxygens_on_one_Si": 10, "O_O_bonds": 0}, "structure_from_the_learned_potentials": {"cell_angstrom": [10.5, 10.5, 29.0], "elements": "O O Si O O O O O O Si Si O Si Si Si O O O Si O O O Si O O O Si Si O O Si O O O Si O Si O O Si O O O O O Si O Si O Si Si O O Si Si Si O O O O O Si O O O O Si Si O O O O Hf O O Hf Hf O O Hf O O O Hf O O O O O O O O O Hf O O O Hf Hf O O Hf O Hf O O Hf O Hf O Hf O O O Hf O Hf Hf O O O O O Hf Hf O Hf Hf Hf Hf O O O O O O Hf O O O O Hf O O Y O Y O O Ge O O Y O O O O Y Y O O O Ge O Y", "tags": "011110111000001011111011111000010110111000100010011000110110111011010101211221211111222112112222112221111222212121111222221121121111112211222222111111111111111111111", "positions_angstrom": [[4.499, 5.243, 7.939], [1.931, 2.973, 9.73], [4.857, 2.868, 11.653], [9.32, 4.403, 14.999], [4.699, 8.688, 14.102], [5.368, 9.921, 7.768], [4.263, 6.045, 12.861], [10.154, 0.102, 9.587], [9.292, 9.04, 11.491], [0.792, 3.009, 8.589], [7.914, 2.068, 6.315], [8.447, 5.785, 8.448], [2.76, 0.124, 5.574], [0.438, 2.083, 5.804], [8.814, 6.87, 9.578], [2.792, 8.955, 5.161], [5.152, 0.766, 13.77], [3.434, 10.116, 12.186], [8.664, 6.315, 12.531], [7.59, 7.931, 9.888], [10.087, 7.869, 9.265], [0.823, 3.657, 5.42], [7.723, 8.652, 11.339], [6.21, 0.983, 9.73], [1.314, 9.139, 10.924], [8.534, 1.366, 11.184], [1.96, 2.731, 11.374], [3.788, 9.513, 7.962], [1.086, 4.467, 7.87], [6.609, 2.054, 5.31], [2.963, 7.455, 5.992], [5.164, 3.636, 10.225], [4.731, 3.863, 5.684], [6.218, 2.05, 11.937], [4.59, 4.999, 9.539], [4.02, 1.155, 5.156], [4.049, 6.378, 11.31], [7.434, 7.504, 12.477], [3.427, 7.804, 11.198], [8.201, 5.135, 6.991], [9.337, 1.757, 5.561], [6.716, 5.608, 6.422], [0.679, 1.679, 11.515], [8.079, 3.522, 7.019], [2.84, 0.066, 7.194], [6.01, 0.874, 8.184], [3.198, 5.307, 10.381], [5.057, 2.26, 5.842], [9.622, 5.495, 6.221], [9.959, 1.481, 10.45], [6.993, 0.948, 11.118], [3.342, 8.028, 7.469], [1.396, 0.926, 5.114], [5.08, 5.308, 6.409], [2.91, 9.272, 10.941], [7.784, 4.32, 14.508], [7.493, 1.018, 7.505], [3.466, 2.082, 11.472], [9.136, 6.11, 10.996], [1.676, 6.366, 6.009], [5.393, 6.21, 10.35], [4.044, 10.115, 13.679], [9.913, 2.748, 9.43], [4.261, 6.503, 5.611], [3.475, 9.771, 9.528], [7.78, 5.039, 13.016], [0.707, 5.04, 6.358], [10.372, 9.145, 10.26], [0.707, 1.94, 7.386], [9.676, 6.861, 13.62], [5.08, 1.998, 7.455], [6.797, 9.917, 11.647], [8.943, 4.593, 22.347], [6.266, 1.864, 18.802], [4.788, 3.507, 13.189], [3.692, 2.006, 23.452], [7.192, 2.007, 23.454], [3.816, 2.306, 18.32], [5.441, 5.955, 23.827], [10.452, 7.514, 15.383], [1.473, 7.458, 19.682], [5.287, 6.998, 19.122], [8.519, 7.598, 19.391], [8.061, 7.989, 17.376], [0.188, 8.73, 22.071], [8.944, 3.151, 23.876], [3.691, 8.729, 22.068], [3.608, 5.13, 18.096], [8.482, 2.717, 17.293], [3.696, 6.007, 21.869], [7.431, 5.678, 18.071], [4.32, 6.109, 15.533], [7.186, 8.728, 22.069], [8.936, 9.842, 22.354], [7.19, 6.009, 21.869], [8.937, 0.707, 23.827], [2.031, 4.908, 20.138], [1.605, 9.014, 18.41], [5.439, 9.845, 22.357], [7.196, 3.479, 22.061], [1.941, 3.148, 23.87], [10.424, 1.079, 19.844], [6.006, 3.876, 17.437], [7.47, 3.595, 18.955], [9.836, 6.863, 17.127], [0.192, 6.009, 21.867], [5.444, 4.595, 22.345], [5.44, 0.71, 23.833], [0.188, 7.252, 23.457], [9.057, 10.089, 20.312], [3.69, 7.253, 23.457], [1.951, 10.049, 20.226], [8.936, 8.397, 23.881], [5.949, 4.571, 20.156], [10.13, 3.357, 16.433], [0.255, 4.297, 18.168], [7.001, 6.401, 19.925], [0.19, 2.006, 23.451], [1.94, 5.953, 23.823], [3.694, 3.477, 22.059], [1.94, 0.706, 23.824], [0.188, 0.758, 21.868], [7.618, 9.915, 17.97], [7.242, 0.372, 19.714], [7.186, 7.253, 23.458], [8.669, 2.045, 19.776], [2.19, 3.666, 18.477], [1.94, 9.84, 22.352], [3.3, 6.496, 19.555], [5.487, 5.808, 17.176], [3.127, 7.737, 17.868], [8.675, 4.82, 20.218], [1.684, 2.981, 16.544], [6.344, 7.578, 16.448], [3.698, 0.758, 21.87], [1.94, 8.396, 23.88], [3.534, 0.739, 19.669], [0.268, 0.159, 18.114], [7.187, 0.759, 21.87], [0.192, 3.478, 22.057], [5.437, 8.4, 23.886], [1.944, 4.592, 22.345], [8.94, 5.955, 23.825], [5.442, 3.153, 23.872], [3.013, 4.726, 14.214], [3.026, 10.387, 17.91], [5.93, 6.913, 14.162], [4.292, 2.978, 15.634], [6.786, 5.254, 15.344], [5.205, 2.359, 17.246], [2.852, 10.268, 14.758], [7.235, 2.772, 14.444], [8.218, 0.668, 16.227], [6.02, 1.25, 16.148], [1.694, 6.56, 14.949], [8.872, 8.939, 15.758], [10.145, 1.504, 15.601], [1.602, 0.755, 16.209], [3.162, 8.028, 15.707], [5.328, 10.208, 20.185], [1.168, 8.904, 16.321], [1.89, 3.823, 12.553], [5.492, 2.306, 14.497], [1.767, 2.094, 19.709], [10.293, 6.074, 19.419]]}, "structure_after_r2SCAN": {"cell_angstrom": [10.5, 10.5, 29.0], "elements": "O O Si O O O O O O Si Si O Si Si Si O O O Si O O O Si O O O Si Si O O Si O O O Si O Si O O Si O O O O O Si O Si O Si Si O O Si Si Si O O O O O Si O O O O Si Si O O O O Hf O O Hf Hf O O Hf O O O Hf O O O O O O O O O Hf O O O Hf Hf O O Hf O Hf O O Hf O Hf O Hf O O O Hf O Hf Hf O O O O O Hf Hf O Hf Hf Hf Hf O O O O O O Hf O O O O Hf O O Y O Y O O Ge O O Y O O O O Y Y O O O Ge O Y", "tags": "011110111000001011111011111000010110111000100010011000110110111011010101211221211111222112112222112221111222212121111222221121121111112211222222111111111111111111111", "positions_angstrom": [[4.499, 5.243, 7.939], [1.944, 2.942, 9.708], [4.76, 2.771, 11.645], [8.931, 4.389, 15.187], [4.418, 8.623, 14.195], [5.368, 9.921, 7.768], [4.167, 6.035, 12.852], [10.227, -0.049, 9.649], [9.298, 8.928, 11.547], [0.792, 3.009, 8.589], [7.914, 2.068, 6.315], [8.447, 5.785, 8.448], [2.76, 0.124, 5.574], [0.438, 2.083, 5.804], [8.698, 6.821, 9.633], [2.792, 8.955, 5.161], [4.882, 0.687, 13.63], [3.038, 9.997, 12.289], [8.424, 6.208, 12.561], [7.52, 7.934, 9.949], [10.002, 7.746, 9.31], [0.823, 3.657, 5.42], [7.698, 8.623, 11.415], [6.206, 0.928, 9.734], [1.379, 8.714, 10.826], [8.53, 1.311, 11.138], [1.937, 2.614, 11.328], [3.788, 9.513, 7.962], [1.086, 4.467, 7.87], [6.609, 2.054, 5.31], [2.963, 7.455, 5.992], [4.925, 3.536, 10.195], [4.731, 3.863, 5.684], [6.186, 2.054, 11.908], [4.542, 4.974, 9.541], [4.02, 1.155, 5.156], [4.163, 6.418, 11.298], [7.295, 7.482, 12.535], [3.947, 7.974, 11.139], [8.201, 5.135, 6.991], [9.337, 1.757, 5.561], [6.716, 5.608, 6.422], [0.676, 1.564, 11.49], [8.079, 3.522, 7.019], [2.84, 0.066, 7.194], [6.01, 0.874, 8.184], [3.182, 5.522, 10.309], [5.057, 2.26, 5.842], [9.622, 5.495, 6.221], [9.967, 1.371, 10.424], [6.98, 0.932, 11.129], [3.342, 8.028, 7.469], [1.396, 0.926, 5.114], [5.08, 5.308, 6.409], [2.923, 9.18, 10.922], [7.432, 4.228, 14.559], [7.493, 1.018, 7.505], [3.408, 1.909, 11.461], [8.904, 5.993, 11.032], [1.676, 6.366, 6.009], [5.51, 6.007, 10.408], [3.758, 10.039, 13.737], [9.928, 2.654, 9.42], [4.261, 6.503, 5.611], [3.396, 9.814, 9.516], [7.502, 4.979, 13.089], [0.707, 5.04, 6.358], [10.391, 8.974, 10.31], [0.707, 1.94, 7.386], [9.504, 6.676, 13.612], [5.08, 1.998, 7.455], [6.823, 9.925, 11.723], [8.35, 4.157, 22.339], [5.769, 1.49, 18.746], [4.629, 3.409, 13.17], [3.098, 1.57, 23.444], [6.598, 1.571, 23.446], [3.289, 1.812, 18.194], [4.847, 5.519, 23.82], [10.15, 7.132, 15.468], [1.006, 7.068, 19.828], [4.745, 6.603, 19.136], [8.0, 7.201, 19.524], [7.651, 7.658, 17.507], [-0.406, 8.293, 22.063], [8.351, 2.714, 23.868], [3.098, 8.292, 22.06], [3.12, 4.718, 18.063], [8.065, 2.359, 17.315], [3.102, 5.571, 21.861], [6.996, 5.388, 18.046], [3.985, 6.01, 15.524], [6.592, 8.291, 22.062], [8.343, 9.405, 22.346], [6.596, 5.572, 21.861], [8.344, 0.271, 23.819], [1.488, 4.482, 20.12], [0.878, 8.461, 18.359], [4.846, 9.409, 22.349], [6.602, 3.042, 22.053], [1.347, 2.712, 23.862], [9.873, 0.604, 19.818], [5.562, 3.547, 17.436], [6.992, 3.193, 18.95], [9.782, 6.94, 17.516], [-0.402, 5.573, 21.86], [4.851, 4.159, 22.338], [4.847, 0.274, 23.825], [-0.405, 6.816, 23.449], [8.467, 9.674, 20.31], [3.096, 6.817, 23.449], [1.268, 9.634, 20.17], [8.342, 7.96, 23.874], [5.426, 4.155, 20.112], [9.671, 3.031, 16.416], [-0.22, 3.997, 18.117], [6.467, 5.99, 19.933], [-0.404, 1.569, 23.443], [1.346, 5.517, 23.816], [3.1, 3.041, 22.051], [1.346, 0.27, 23.816], [-0.406, 0.322, 21.86], [7.121, 9.545, 17.989], [6.658, -0.005, 19.725], [6.593, 6.816, 23.45], [8.13, 1.626, 19.793], [1.7, 3.276, 18.433], [1.346, 9.404, 22.344], [2.767, 6.075, 19.544], [5.029, 5.49, 17.164], [2.472, 7.273, 17.854], [8.132, 4.408, 20.22], [1.191, 2.615, 16.548], [5.891, 7.34, 16.604], [3.104, 0.322, 21.862], [1.346, 7.96, 23.872], [2.895, 0.257, 19.588], [-0.39, -0.299, 18.04], [6.594, 0.322, 21.863], [-0.402, 3.042, 22.049], [4.843, 7.963, 23.878], [1.35, 4.156, 22.338], [8.347, 5.519, 23.818], [4.849, 2.716, 23.864], [2.834, 4.654, 14.128], [2.387, 9.849, 17.883], [5.723, 6.923, 14.306], [3.944, 2.795, 15.58], [6.361, 5.087, 15.372], [4.737, 2.036, 17.204], [2.64, 10.232, 14.88], [6.957, 2.669, 14.481], [7.837, 0.287, 16.286], [5.662, 1.023, 16.073], [1.403, 6.294, 15.014], [8.386, 8.427, 15.773], [9.666, 1.184, 15.551], [1.127, 0.421, 16.224], [2.838, 7.91, 15.787], [4.738, 9.824, 20.15], [0.748, 8.66, 16.097], [1.826, 3.759, 12.435], [5.221, 2.165, 14.496], [1.21, 1.657, 19.606], [9.826, 5.673, 19.526]]}, "run_times": ["melt and quench of 2 cells with the learned potential PET-MAD, 64 runs (165 atoms): 2,286 to 6,324 s each on 4 vCPUs (AMD EPYC, Intel Xeon).", "r²SCAN relaxation, 128 runs (165 atoms): 93 to 1,275 s each on 16 vCPUs (AMD EPYC, Intel Xeon).", "HSE06 single point, 4 runs (165 atoms): 415 to 929 s each on 16 vCPUs (AMD EPYC, Intel Xeon)."]}